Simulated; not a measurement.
{"formula": "Ba3Fe2O7", "space_group": "I4/mmm", "property": "magnetocrystalline anisotropy and orbital moments", "method": {"name": "r²SCAN with spin–orbit coupling, by second variation with a local stand-in for r²SCAN's exchange–correlation kernel in the spins' response", "program": "dft", "known_error": "On 20 ferromagnetic metals in our tests, given their measured structures and orders, it had the measured easy direction for 15 and the anisotropy constant within a factor of two for 10, but another order can reverse its sign."}, "notes": ["These values belong to the calculated collinear order, which may well not be the real one, and another order would have others.", "The finest k-mesh has 2,304 points, with 100 empty bands and a smearing of 0.1 eV.", "An element's sites are numbered as they come in the structure.", "The remaining notes are on the crystal's structure and ground state.", "r²SCAN+U can choose the wrong magnetic order, or give one to a crystal that really has none."], "caution": "The crystal's structure or ground state is in some doubt; see the notes after the results.", "structure": {"cell": {"a": 3.986, "c": 21.065}, "sites": [["Ba", "2a", 0, 0, 0], ["Ba", "4e", 0, 0, 0.1824], ["Fe", "4e", 0, 0, 0.4056], ["O", "2b", 0, 0, 0.5], ["O", "4e", 0, 0, 0.3144], ["O", "8g", 0, 0.5, 0.0944]], "relaxed_in": "r²SCAN+U (U = 2.5 eV on Fe)", "starting_structure": "a calculated one from the Alexandria database"}, "values": {"anisotropy_constant_MJ_per_m3": null}, "ground_state": {"method": "r²SCAN+U", "program": "dft", "energy_above_hull_meV_per_atom": 19, "magnetic_order": "ferromagnetic", "kind_of_order_is_decided_in_this_method": false}, "notes_on_the_results": {"notes": ["None of the figures below is given as a value, since it is an oxide or a halide that comes out as a metal, which is often false and then spoils the anisotropy.", "Spin–orbit coupling is added to the collinear state by second variation. In r²SCAN the spin moments within atomic spheres are Fe 3.26, O1 0.10, O2 0.11, O3 0.12 μB. This calculation leaves out the U, so its moments and gap differ from the ground state's. The net spin moment gives μ₀M = 0.56 T.", "The spins come out lying in the plane at right angles to c. Along c they cost 0.080 meV per magnetic atom more, so K = −0.154 MJ/m³, to within about 0.012 from the k-points and their smearing.", "Orbital moments within atomic spheres, in second variation, with the spins along c and then along a, and positive where parallel to the atom's spin: Fe 0.013 and 0.011; O1 −0.001 and 0.003; O2 −0.001 and 0.003; O3 0.003 and 0.001 μB.", "The remaining notes are on the crystal's structure and ground state.", "The magnetic order is undecided, since the lowest states are too close to rank with confidence.", "The Fe ions lie on a symmetry axis and, by a rough count from the net moment, may have their d level partly filled, and no run started from a Jahn–Teller distortion that alternates from ion to ion. So r²SCAN+U could have missed a gap that needs such a distortion, or an order of the orbitals or charges.", "The crystal comes out as a metal with its U, which suits insulators: a U favours moments, and an order of charges or orbitals that would open a gap can be missed."]}, "run_times": {"this_property": ["r²SCAN single point with force-theorem magnetic anisotropy, 2 runs (12 atoms, 288 k-points, spin-polarised): 28 s and 83 s (2,304-point k-mesh for the non-self-consistent bands) on 16 vCPUs (AMD EPYC).", "pymatgen, Ewald sums of magnetic dipoles: 1 s on 4 vCPUs (AMD EPYC).", "Together these used 30 vCPU-minutes."]}}